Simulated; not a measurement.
{"formula": "C4H2KN3O", "space_group": "P2_1/c", "property": "effective masses", "method": {"name": "r²SCAN+rVV10 without spin–orbit coupling or phonons, as the bare bands' conductivity masses, averaged over each edge's carriers at 300 K", "program": "The DFT code and BoltzTraP2 26.3.1"}, "notes": ["The layers lie in the ab plane.", "A carrier's mass is the harmonic mean over directions.", "The distance to the next band is the least at one k-point, among the states within 0.1 eV of the edge.", "A density-of-states mass gives the effective density of states at 300 K, and can lie under the conductivity mass where a band isn't parabolic.", "Values are capped at 50 mₑ. A heavier mass is only rough, and the interpolation's noise can make it far too light.", "Coordinates of k are in the reciprocal axes of the conventional cell.", "The remaining notes are on the crystal's structure and ground state.", "The gap in r²SCAN+rVV10 is typically 20 to 30% too narrow, by our tests."], "caution": "Some of these results are doubtful; see the notes after them.", "structure": {"cell": {"a": 8.175, "b": 3.748, "c": 19.017, "beta": 94.06}, "sites": [["K", "4e", 0.153, 0.1825, 0.0962], ["C", "4e", 0.167, 0.229, 0.325], ["C", "4e", 0.2432, 0.5616, 0.9365], ["C", "4e", 0.2938, 0.0992, 0.3757], ["C", "4e", 0.4592, 0.1428, 0.3656], ["O", "4e", 0.0183, 0.1936, 0.3365], ["N", "4e", 0.1932, 0.6939, 0.9861], ["N", "4e", 0.2111, 0.117, 0.7655], ["N", "4e", 0.4038, 0.6873, 0.1459], ["H", "4e", 0.124, -0.0146, 0.7342], ["H", "4e", 0.3293, 0.0621, 0.758]], "relaxed_in": "r²SCAN+rVV10", "starting_structure": "a measured one from the Crystallography Open Database"}, "values": {"electron_mass_mₑ": 8.9, "electron_masses_by_direction_mₑ": {"along a": 4.8, "along b": 7.8, "normal to the ab plane": "over 50"}, "electron_mass_within_layers_mₑ": 6.0, "electron_density_of_states_mass_mₑ": 9.4, "effective_density_of_conduction_states_at_300_K_per_cm3": 7.2e+20, "conduction_bottom_at": "zone-boundary point k = (0.5, 0.5, 0)", "distance_to_the_next_conduction_band_eV": 0.0, "hole_mass_mₑ": 35, "hole_masses_by_direction_mₑ": {"along b": 17, "at 29° from a": 47, "at 9° from [101]": "over 50"}, "hole_mass_within_layers_mₑ": 26, "hole_density_of_states_mass_mₑ": 24, "effective_density_of_valence_states_at_300_K_per_cm3": 3e+21, "valence_top_at": "near k = (0.2, 0.17, 0.47)", "distance_to_the_next_valence_band_eV": 0.0}, "ground_state": {"method": "r²SCAN+rVV10", "program": "dft", "energy_above_hull_meV_per_atom": 193, "magnetic_order": "none"}, "notes_on_the_results": {"notes": ["Electrons, whose edge lies at the zone-boundary point k = (0.5, 0.5, 0): 4.83 mₑ along a, 7.84 along b and 500 normal to the ab plane, with a harmonic mean of 8.91. Within the layers the mass runs from 4.83 mₑ along a to 7.84 along b, with a harmonic mean of 5.98. Their density-of-states mass, with all bands and valleys, is 9.41 mₑ. Two bands meet at the edge.", "Holes, whose edge lies at a point near k = (0.2, 0.17, 0.47): 17.4 mₑ along b, 46.6 at 29° from a and 130 at 9° from [101], with a harmonic mean of 34.8. Within the layers the mass runs from 17.4 mₑ along b to 55 along a, with a harmonic mean of 26.5, or 25.8 with the heavier counted as 50. Their density-of-states mass, with all bands and valleys, is 24.1 mₑ. At the edge's own wavevector, the next band lies 0.03 eV lower. Among the states within 0.1 eV of the edge, that vertical distance falls to zero."], "on_the_method": {"known_error": "We have no test on bands as narrow as its electrons' and holes', whose masses depend strongly on the functional, and whose real carriers often hop as small polarons."}}, "run_times": {"this_property": ["r²SCAN+rVV10 single point with band energies, 6 runs (44 atoms, 16 k-points): from 6 s (bands at 2 k-points) to 52 s (bands at 320 k-points) on 16 vCPUs (AMD EPYC), summing to 3.0 min.", "BoltzTraP2, band interpolation and Boltzmann transport (44 atoms, 9 bands, 413 irreducible k-points): 6 s on 4 vCPUs (Intel Xeon).", "Together these used 48 vCPU-minutes."]}}